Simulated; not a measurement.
{"formula": "CeRhIn5", "space_group": "P4/mmm", "property": "the thermal expansion, the Grüneisen parameter, and the volume and bulk modulus when warm", "method": {"name": "quasi-harmonic phonons, starting from the crystal as relaxed in r²SCAN", "program": "The DFT code; the learned potential PET-OMat", "settings": {"functional": "r2SCAN", "axes": false}, "run_in": "r²SCAN", "by_quantity": ["bulk modulus: r²SCAN, Reuss's bound at 300 K", "Grüneisen parameter: r²SCAN, quasi-harmonic to first order, at 300 K", "heat capacity: r²SCAN, quasi-harmonic to first order, at constant pressure, with the electrons' part, if any, at 300 K", "linear thermal expansion: r²SCAN, quasi-harmonic to first order, at 300 K; a mean over directions", "mean linear thermal expansion: r²SCAN, quasi-harmonic to first order; a mean over directions"], "in_general": "Phonons at a few wavevectors are calculated with the crystal pulled and pushed, after relaxing it in the chosen functional. Grüneisen's relation gives the expansion, at the volume of 0 K. Further anharmonicity and magnetic disorder are left out. For 50 simple crystals at 300 K, PBEsol and r²SCAN were typically 5–10% off measurement, and one time in ten a quarter off (Adachi, 2009; Corruccini and Gniewek, 1961; others). The DFT code gives the forces and stresses. Our own scripts take the compliance and the phonons by finite differences, and sum over the modes. Learned potentials, on structures that they relaxed, usually guide the choice of wavevectors and swelling.", "caveats": ["Learned potentials only chose its wavevectors and screened its stability.", "Here the full approximation takes each frequency as a straight line in the strain. In our test on seven cubic crystals, a fifth to a third of its rise over the first-order value came from that simplification.", "This first-order formula was chosen here over the full quasi-harmonic one because it matched measured expansions better, and this crystal may have been among those compared."]}, "structure": {"cell": {"a": 4.686, "c": 7.53}, "sites": [["Ce", "1a", 0, 0, 0], ["Rh", "1b", 0, 0, 0.5], ["In", "1c", 0.5, 0.5, 0], ["In", "4i", 0, 0.5, 0.3051]], "relaxed_in": "r²SCAN", "starting_structure": "a calculated one from the Materials Project"}, "values": {"mean_linear_thermal_expansion_at_300_K_by_r²SCAN_in_10⁻⁶/K": 13.7, "mean_linear_thermal_expansion_from_300_to_1000_K_by_r²SCAN_in_10⁻⁶/K": 14.1, "mean_Grüneisen_parameter_at_300_K_by_r²SCAN": 1.73, "thermal_pressure_coefficient_at_300_K_by_r²SCAN_in_MPa/K": 3.0, "Reuss_bulk_modulus_at_300_K_by_r²SCAN_in_GPa": "69.7 (and 73.9 at 0 K without vibrations)", "heat_capacity_at_constant_pressure_at_300_K_by_r²SCAN_in_J/(K·mol_of_atoms)": 25.2, "volume_at_300_K_with_vibrations_by_r²SCAN_in_Å³_per_atom": "23.93 (and 23.62 without them)", "mean_linear_thermal_expansion_at_300_K_in_the_full_quasi-harmonic_approximation_by_r²SCAN_in_10⁻⁶/K": 14.9, "share_of_the_positive_part_of_the_expansion_at_300_K_that_modes_with_a_negative_Grüneisen_parameter_cancel_by_r²SCAN_in_%": 0}, "notes_on_the_results": {"notes": ["Thermal expansion, quasi-harmonic to first order, in the DFT code with r²SCAN. The phonons are frozen waves at one special wavevector, in a supercell of 28 atoms, with the crystal pulled and pushed by up to 0.8%. The wavevectors were chosen by the learned potential PET-OMat, which gives 15.9 × 10⁻⁶/K for the mean coefficient, on a structure that the potential relaxed and DFT didn't. In our tests such a set typically missed a denser one's mean coefficient by 1%, and one time in ten by 4%.", "At 300 K the mean linear coefficient is 13.7 × 10⁻⁶/K. The mean coefficient is 11.1 at 100 K, 13.2 at 200 K, 13.9 at 400 K, 14.0 at 500 K, 14.1 at 700 K and 14.2 at 1000 K, and averages 14.1 from 300 to 1000 K. By 1300 K its mean length has changed by over 1.7%, beyond which this first-order theory isn't trusted. At face value, and if the crystal stays solid, it gives 14.3 at 1300 K. The modes and the stiffness are kept as at 0 K, so a real crystal's coefficient usually rises further when hot.", "At 300 K the coefficient is the mean Grüneisen parameter, 1.73, times the heat capacity, 1.73 J/(K cm³), over three times the bulk modulus, 72.8 GPa by Reuss's bound, all at the volume that zero-point motion gives at 0 K. The first two multiply to the thermal pressure coefficient, by which the pressure rises at fixed volume: 3.00 MPa/K. The full quasi-harmonic approximation, which lets the crystal soften as it swells, gives 14.9 × 10⁻⁶/K, which is no surer. Here the full approximation takes each frequency as a straight line in the strain. In our test on seven cubic crystals, a fifth to a third of its rise over the first-order value came from that simplification.", "The lowest third of the modes, at 69 cm⁻¹ on average and with 82% of their kinetic energy on In, have a Grüneisen parameter of 1.55, and add 4.1 × 10⁻⁶/K to the mean coefficient. For the middle third (108 cm⁻¹, 75% on In) those are 1.81 and 4.7, and for the highest (159 cm⁻¹, 57% on In) 1.91 and 4.8. In our test, a finer set of wavevectors typically moved such a parameter by under 0.1, but by up to 0.4, and a frequency by up to 6%. The electrons add 0.1 × 10⁻⁶/K to the mean coefficient. No mode at these wavevectors has a negative Grüneisen parameter.", "Zero-point motion changes the static crystal's volume by +0.35%, and warming to 300 K by a further +0.96%, which makes 23.93 Å³ per atom. That takes the bulk modulus from the static crystal's 73.9 GPa to 69.7. The heat capacity at 300 K is 24.7 J/(K·mol of atoms) at constant volume, and 25.2 at constant pressure. Of each, 0.4 is the electrons'.", "The calculated modes' frequencies follow, in cm⁻¹ at the volume of 0 K, with each one's Grüneisen parameter under an even pressure in brackets. At q = (1/4, 1/4, 1/4): 50 (1.03), 53 (1.56), 57 (1.24), 68 (1.51), 80 (1.90), 83 (1.75), 89 (1.84), 90 (2.02), 101 (1.90), 102 (1.77), 103 (1.28), 115 (1.80), 120 (2.02), 122 (1.87), 133 (1.52), 137 (2.09), 157 (1.82), 162 (1.56), 169 (2.17), 174 (2.10), 183 (2.09). Here q is in the reciprocal axes of the conventional cell.", "In DFT the crystal is stable at the wavevectors that were calculated, near the volume that zero-point motion gives it, and hasn't been tested elsewhere. The electrons are smeared by 0.25 eV, which can hide an instability that comes from states near the Fermi level. The crystal is stable throughout the zone in the learned potential PET-OMat, on a structure that the potential relaxed and DFT didn't. Left out are defects, melting and other changes of phase, and any anharmonicity beyond the modes' shift with strain. The spins keep their order at 0 K, so what its loss does to the volume, which makes Invar and other magnets shrink, is left out too. Ce keeps one valence at every temperature here, though in some real metals that changes, and the volume with it. Where Ce's does, it adds to the expansion."], "on_the_method": {"caveats": ["The wavevectors were chosen by the learned potential PET-OMat, which gives 15.9 × 10⁻⁶/K for the mean coefficient, on a structure that the potential relaxed and DFT didn't. In our tests such a set typically missed a denser one's mean coefficient by 1%, and one time in ten by 4%.", "For the middle third (108 cm⁻¹, 75% on In) those are 1.81 and 4.7, and for the highest (159 cm⁻¹, 57% on In) 1.91 and 4.8. In our test, a finer set of wavevectors typically moved such a parameter by under 0.1, but by up to 0.4, and a frequency by up to 6%."]}}, "run_times": {"this_calculation": ["The learned potential PET-OMat, relaxation, and quasi-harmonic phonons in supercells (7-atom unit cell): 67 s on 4 vCPUs (AMD EPYC).", "r²SCAN single point, 18 runs (spin-polarised): from 50 s (14 atoms, 256 k-points) to 15 min (28 atoms, 48 k-points) on 16 vCPUs, summing to 1.7 h.", "r²SCAN single point, 4 runs (28 atoms, 48 k-points, spin-polarised): 7.9 to 26 min each on 32 vCPUs (Intel Xeon), summing to 59 min.", "r²SCAN single point, with its SCF unconverged, 7 runs (28 atoms, 48 k-points, spin-polarised): 11 to 20 min each on 16 vCPUs, summing to 1.9 h.", "Together these used 89 vCPU-hours."]}}